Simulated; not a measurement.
{"material": "amorphous Hf₈₀La₂₀ oxide", "nominal_atomic_percent": {"Hf": 27.59, "La": 6.9, "O": 65.52}, "how_its_cells_were_made": "The learned potential PET-MAD-S 1.6 cooled 6 melts of about 100 atoms (starting temperature 4400 K) at 96 to 98 K/ps, with its pressure corrected to DFT's, to 45% of their starting temperature, and then to 300 K in a few ps. VASP, in r²SCAN+rVV10 without spin, then relaxed each glass's atoms and volume at 0 K. Springs kept the hot anions from pairing. So fast a quench leaves more disorder than a real glass has, and the composition may really crystallise or unmix.", "cells": 6, "density": {"method": "The volume that VASP's r²SCAN+rVV10 gave after the learned potential's quench.", "known_error": "It was 4% from the measured density (root mean square) in 45 oxide glasses and dense films.", "g_per_cm3": 8.65}, "thermal_conductivity": {"method": "Calculated by the harmonic theory of Allen and Feldman, in r²SCAN+rVV10 without spin, by our plane-wave PAW DFT code. That relaxed each cell's atoms again at its volume, to 0.003 eV/Å, and found its force constants by perturbation theory, at 500 eV and Γ. They were interpolated to 4×4×4 wavevectors, with the long-ranged forces of the Born charges. A mode's diffusivity sums its couplings to the others by the heat flux, and we gave that sum's delta function a Gaussian's standard deviation of 1 to 1.1 meV, which is four spacings of the lower half of the modes. The modes have Bose–Einstein statistics, and the structure is frozen at every temperature. Anharmonicity, the long free paths of sound waves, any electrons' heat and a film's interfaces are left out.", "known_error": "It usually reads low, and it failed its check on films. For about 55 bulk oxide glasses at room temperature, it gave a median 0.8 of the measured value, and 0.65 to 1.1 for eight in ten. About a quarter of those were measured as diffusivities, which we multiplied by our own heat capacities. For 19 oxide and nitride films the median was 0.8 too, but that range was 0.5 to 1.6, and it predicted the changes between one laboratory's films no better than assuming none. In–Zn and In–Ga–Zn oxides read 0.45 to 0.75, and no oxide of Hf or Zr could be checked. Other temperatures are nearly unchecked, and the cold values can be much lower still, as Si₃N₄'s was at 100 K.", "numerical_tests": "In tests on three to fourteen oxide cells each, other k-points, a higher cutoff or HSE06 moved the value at 300 K by under 2%. Twice the atoms moved Al₂O₃'s by 2%, and SiO₂'s by −1 ± 8%. VASP's force constants, with our own sum, agreed within 3% in two cells.", "cautions": ["Some of these results are doubtful; see the notes after them."], "at_300_k_w_per_m_k": 0.796, "its_standard_error_over_the_cells": 0.02, "by_cell_at_300_k_w_per_m_k": {"1": 0.815, "2": 0.797, "3": 0.848, "4": 0.836, "5": 0.708, "6": 0.773}, "thermal_diffusivity_at_300_k_mm2_per_s": 0.329, "by_temperature_w_per_m_k": {"100 K": 0.41, "150 K": 0.556, "200 K": 0.664, "250 K": 0.741, "300 K": 0.796, "400 K": 0.863, "500 K": 0.9, "600 K": 0.922}, "notes_on_the_results": {"cautions": ["In cell 4, the Bragg reflections are near or over our limit for a glass, so there may be some crystalline order."]}}, "minimum_thermal_conductivity": {"method": "Cahill and Pohl's formula, for comparison, with the speeds of sound from Voigt's averages of VASP's r²SCAN+rVV10 elastic constants. For those a learned potential proposed how the ions follow a strain.", "known_error": "For about 75 oxides and nitrides, the value at 300 K was a median 1.0 times the measured one, and 0.7 to 1.6 for eight in ten. Such cells' Young's moduli average about a fifth under the measured ones, so the speeds are probably a tenth low.", "longitudinal_and_transverse_speeds_km_per_s": [4.78, 2.43], "at_300_k_w_per_m_k": 0.87, "at_high_temperature_w_per_m_k": 0.96}, "thermodynamics": {"method": "Our harmonic sums over the same r²SCAN+rVV10 modes of our DFT code, at constant volume.", "known_error": "They weren't checked against measurements. They leave out anharmonicity, expansion, the glass transition and the configurational entropy.", "heat_capacity_j_per_g_k": {"100 K": 0.124, "150 K": 0.18, "200 K": 0.224, "250 K": 0.256, "300 K": 0.279, "400 K": 0.308, "500 K": 0.325, "600 K": 0.335}, "vibrational_entropy_at_300_k_j_per_k_and_mole_of_atoms": 21.5, "zero_point_energy_mev_per_atom": 64.0}, "vibrations": {"method": "Our sums over the same harmonic r²SCAN+rVV10 modes and Allen–Feldman diffusivities of our DFT code, with the cells pooled. A participation ratio is 1 where all atoms share a mode's energy equally.", "known_error": "They weren't checked against measurements. In four cells of various glasses, VASP's wavenumbers agreed within about 5 cm⁻¹ (root mean square). So small a cell describes the lowest band poorly, and overstates a localised mode's participation ratio.", "columns": ["per cent of the modes", "their mean diffusivity in mm²/s", "per cent of the conductivity at 300 K", "their mean participation ratio at Γ", "per cent of the infrared intensity at Γ, by the Born charges of every cell"], "by_wavenumber_per_cm": {"0 to 50": [2.1, 0.737, 6.0, 0.16, 0.2], "50 to 100": [9.4, 0.459, 16.7, 0.25, 1.0], "100 to 150": [11.2, 0.389, 16.5, 0.28, 2.0], "150 to 200": [9.5, 0.325, 11.4, 0.32, 4.1], "200 to 250": [8.0, 0.231, 6.6, 0.34, 7.0], "250 to 300": [6.9, 0.257, 6.0, 0.33, 14.0], "300 to 350": [7.0, 0.291, 6.5, 0.33, 16.0], "350 to 400": [6.9, 0.311, 6.5, 0.32, 16.2], "400 to 450": [6.9, 0.316, 6.1, 0.32, 10.8], "450 to 500": [6.8, 0.296, 5.2, 0.3, 8.4], "500 to 550": [6.6, 0.282, 4.4, 0.29, 6.2], "550 to 600": [5.4, 0.286, 3.3, 0.28, 5.6], "600 to 650": [3.8, 0.262, 2.0, 0.26, 3.3], "650 to 700": [3.1, 0.248, 1.3, 0.24, 1.3], "700 to 750": [3.1, 0.196, 1.0, 0.2, 1.7], "750 to 800": [2.3, 0.106, 0.3, 0.11, 1.3], "800 to 850": [0.6, 0.04, 0.0, 0.06, 0.3], "850 to 900": [0.2, 0.04, 0.0, 0.03, 0.3], "900 to 950": [0.1, 0.046, 0.0, 0.02, 0.1]}}, "dielectric_response": {"method": "Perturbation theory in r²SCAN+rVV10 by our DFT code, on a shifted 2×2×2 mesh, with the ions' part from the harmonic modes at Γ. One soft mode can dominate that part in a cell, so these are medians over every cell.", "known_error": "These weren't themselves checked against measurements. In 356 oxide cells both constants were a median 2% above those of a method in VASP, whose static constant erred by about 25% against measured oxides. That one was 1.6 to 1.8 times too high for five of nine films with much La or Zr, and only 0.4 to 0.6 of the four highest measured constants, those of Nb₂O₅, SrTa₂O₆, LaLuO₃ and a bismuth borate.", "electronic_dielectric_constant": 4.3, "static_dielectric_constant": 21.2, "mean_born_charges_e": {"Hf": 4.92, "La": 4.28, "O": -2.52}}, "run_times": ["r²SCAN+rVV10 relaxation, perturbation theory with a field and Allen–Feldman sums in our DFT code, 6 runs (96 to 104 atoms): 735 to 1,147 s each on 16 vCPUs (AMD EPYC)."]}